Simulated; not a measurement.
{"formula": "Rb2LiUTe4", "space_group": "P2/m", "property": "orbital make-up of the electronic states", "method": {"name": "r²SCAN+rVV10, with Löwdin's projections of the states", "program": "our DFT code", "known_error": "In our tests on 61 crystals, our DFT code and VASP agreed within 0.05 eV on a centre and 1 point on a share nine times in ten, but another choice of orbitals often changes a share by 10 to 60% of itself, and typically moves a centre by 0.1 eV, or by 0.3 for an early metal's d and 0.7 for a metal's p."}, "notes": ["Our DFT code projects the states on free atoms' orbitals, made orthogonal by Löwdin's method, and our own script averages over energy, so counts and shares are approximate.", "A shell's centre is the mean energy of the middle 80% of its filled states, over all its element's atoms, and its marks are the means around their 10% and 90% points. Its count includes its share of the bonds, so a formally empty shell has one too.", "Energies are from the valence-band top, and states are counted down to −12 eV, or −17 for Rb 4p, U 6d, Te 5s and Te 5p. A shell may have gaps between its marks, so its centre is a mean and needn't be a level. Weight in a distant band can pull a mark far out, and the centre too.", "In reality the 5f states of U are much changed by spin–orbit coupling and by correlation, which are left out, so their figures are only a rough guide.", "The shares of the highest filled and the lowest empty state are means over any states that are degenerate with them. Those within 0.3 eV can differ, since a flatter band nearby can outweigh that state.", "The rest of the states lies in shells that aren't named, such as most elements' outer s, or in no orbital, as between the atoms. Most metals' empty p shells aren't projected on, so their neighbours' counts and shares take in part of that weight.", "The d shell of U is wide enough to take in part of the neighbours' states, so its weight in the filled states can be too high.", "These states are calculated without spin–orbit coupling, which would split Rb 4p and Te 5p.", "The remaining notes are on the crystal's structure and ground state.", "A partly filled 5f shell has several states in r²SCAN, and a calculation can end in one that is up to 0.1 eV per atom above the lowest, with another gap and another ranking of the magnetic orders.", "The ground state's moments on uranium are the spins alone, without the orbital moments that spin–orbit coupling brings. The real moments on uranium, and their order, may be quite different, or they may vanish.", "r²SCAN+rVV10 can choose the wrong magnetic order, or give one to a crystal that really has none."], "caution": "The crystal's structure or ground state is in some doubt; see the notes after the results.", "structure": {"cell": {"a": 7.592, "b": 4.564, "c": 8.712, "beta": 107.35}, "sites": [["Rb", "1a", 0, 0, 0], ["Rb", "1e", 0.5, 0.5, 0], ["Li", "1f", 0, 0.5, 0.5], ["U", "1g", 0.5, 0, 0.5], ["Te", "2m", 0.2448, 0, 0.6937], ["Te", "2n", 0.2717, 0.5, 0.3051]], "relaxed_in": "r²SCAN+rVV10", "starting_structure": "a calculated one from the Alexandria database"}, "values": {"filled_shells": {"Rb 4p": {"electrons_per_atom": 6.0, "centre_eV": -11.14, "lower_mark_eV": -11.5, "upper_mark_eV": -10.6}, "U 6d": {"electrons_per_atom": 2.6, "centre_eV": null, "lower_mark_eV": null, "upper_mark_eV": -1.1}, "U 5f": {"electrons_per_atom": 2.9, "centre_eV": -0.77, "lower_mark_eV": -1.5, "upper_mark_eV": -0.4}, "Te 5s": {"electrons_per_atom": 1.7, "centre_eV": -9.86, "lower_mark_eV": -10.7, "upper_mark_eV": -9.1}, "Te 5p": {"electrons_per_atom": 4.6, "centre_eV": -1.45, "lower_mark_eV": -2.7, "upper_mark_eV": -0.3}}, "shares_within_0.3_eV_of_the_valence_band_top_percent": {"Te 5p": 88, "U 5f": 7, "U 6d": 2, "the rest": 2}, "shares_within_0.3_eV_of_the_conduction_band_bottom_percent": {"U 5f": 73, "Te 5p": 22, "U 6d": 2, "Te 5s": 1, "the rest": 3}, "shares_of_the_highest_filled_state_percent": {"Te 5p": 90, "U 5f": 5, "U 6d": 2, "the rest": 3}, "shares_of_the_lowest_empty_state_percent": {"U 5f": 78, "Te 5p": 12, "U 6d": 7, "Te 5s": 1, "the rest": 2}}, "ground_state": {"method": "r²SCAN+rVV10", "program": "our DFT code", "energy_above_hull_meV_per_atom": 90, "magnetic_order": "antiferromagnetic"}, "notes_on_the_results": {"notes": ["Part of U 6d lies far down, among the s bands, which pull its lower mark down to −10.0 eV, and can pull its centre too, which comes out at −3.02 eV, so neither is given as a value.", "The highest energy at which Rb 4p holds most of the states is −10.75 eV, with no empty range between that and the next filled states.", "The remaining notes are on the crystal's structure and ground state.", "In r²SCAN+rVV10, a gap as narrow as this crystal's is often half the real one, or less."]}, "run_times": {"this_property": ["Our DFT code, r²SCAN+rVV10 single point with density of states (16 atoms, 4×4×4 k-mesh, 336-point k-mesh for the density of states, spin-polarised): 1.7 min on 16 vCPUs (AMD EPYC)."]}}